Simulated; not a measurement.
{"formula": "SnNb5Se8", "space_group": "C2/m", "property": "Mössbauer parameters", "of": {"nucleus": "119Sn"}, "method": {"name": "r²SCAN", "program": "dft", "known_error": "In our tests its isomer shifts missed 27 measured ones by 0.12 mm/s on average, and its splittings were typically a quarter off, and too large for tin(II)."}, "notes": ["The parameters are for atoms at rest. Velocities are for the γ ray of 23.87 keV. The splitting has the sign of eQVzz, for the excited level's tabulated quadrupole moment Q of −132 mb (Stone, IAEA, INDC(NDS)-0833, 2021).", "The isomer shift is against CaSnO₃ or SnO₂, from the density at the nucleus by a straight line that is fitted to the measured shifts of 27 sites. How well it ranks similar crystals hasn't been tested.", "Spin–orbit coupling is left out, which can move the gradients at and beside Sn. In our tests it moved some heavy elements' by next to nothing, and Bi's in Bi₂Se₃ by over half."], "structure": {"cell": {"a": 18.653, "b": 3.451, "c": 9.376, "beta": 103.19}, "sites": [["Sn", "2a", 0, 0, 0], ["Nb", "2d", 0, 0.5, 0.5], ["Nb", "4i", 0.1404, 0, 0.5015], ["Nb", "4i", 0.2128, 0, 0.8722], ["Se", "4i", 0.0691, 0, 0.6992], ["Se", "4i", 0.2597, 0, 0.3402], ["Se", "4i", 0.3493, 0, 0.9908], ["Se", "4i", 0.4146, 0, 0.6904]], "relaxed_in": "r²SCAN", "starting_structure": "a calculated one from the Materials Project"}, "values": {"sites": {"Sn": {"isomer_shift_mm_per_s": 3.62, "quadrupole_splitting_mm_per_s": 2.23, "Vzz_1e21_V_per_m2": -26.6, "asymmetry": 0.26, "Vzz_axis": "along b (towards a neighbouring Sn)"}}}, "ground_state": {"method": "r²SCAN", "program": "dft", "energy_above_hull_meV_per_atom": 115, "magnetic_order": "none"}, "notes_on_the_results": {"notes": ["By Löwdin's projections, Sn's valence shell holds 1.89 s and 1.77 p electrons, of which the p orbital along the axis of Vzz holds 0.77 electrons, and the two across it 0.50 each on average. These counts move charge from anions to cations, so they compare only between sites with like neighbours, and to about 0.03 electron. In our tests such counts followed large changes of a gradient, but not always those of about 10%. In a few test crystals an s electron was worth about +3.6 mm/s of shift, and a p electron −0.4."]}, "run_times": {"this_property": ["r²SCAN single point with electric field gradients, 2 runs (14 atoms): 16 s (360 k-points) and 27 s (648 k-points) on 16 vCPUs (AMD EPYC).", "r²SCAN single point (14 atoms, 360 k-points, spin-polarised): 97 s on 16 vCPUs (AMD EPYC).", "Together these used 37 vCPU-minutes."]}}